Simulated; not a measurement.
{"formula": "K3Ru2O6", "space_group": "R3", "property": "electric field gradients and quadrupole couplings", "method": {"name": "r²SCAN", "program": "dft", "known_error": "In our tests on 74 crystals, none a known magnet or with a U, 83 quadrupole couplings lay typically 10% from the measured ones, but small ones can be far off, and in four salts with nearly degenerate d orbitals Fe's Mössbauer splittings were mostly 1.6 to 3 times too large."}, "notes": ["The gradients are for atoms at rest. Vzz is the tensor's principal value of largest size. A coupling is the size of eQVzz/h, for the isotope's tabulated quadrupole moment Q (Stone, IAEA, INDC(NDS)-0833, 2021). A site's number counts its element's sites in the structure's order.", "The gradients are those of the magnetic state, whose order, uneven filling of the orbitals or slight distortion can give a site a gradient or an asymmetry that the structure's symmetry forbids. Where it makes a site's atoms differ, the largest is given. An NQR line leaves out the hyperfine field of that order, which would split it.", "The remaining notes are on the crystal's structure and ground state.", "r²SCAN can choose the wrong magnetic order, or give one to a crystal that really has none."], "caution": "Some of these results are doubtful; see the notes after them.", "values": {"sites": {"K1": {"Vzz_1e21_V_per_m2": 2.65, "asymmetry": 0.91, "Vzz_axis": "at 74° to its shortest bond (to O)", "isotope": "39K", "quadrupole_coupling_size_MHz": 3.87, "highest_NQR_line_MHz": 2.19}, "K2": {"Vzz_1e21_V_per_m2": -2.9, "asymmetry": 0.76, "Vzz_axis": "at 15° to its shortest bond (to O)", "isotope": "39K", "quadrupole_coupling_size_MHz": 4.22, "highest_NQR_line_MHz": 2.31}, "Ru1": {"Vzz_1e21_V_per_m2": -0.37, "asymmetry": 0.02, "isotope": "101Ru", "quadrupole_coupling_size_MHz": 4.12, "highest_NQR_line_MHz": 1.24}, "Ru2": {"Vzz_1e21_V_per_m2": 8.72, "asymmetry": 0.0, "isotope": "101Ru", "quadrupole_coupling_size_MHz": 97.0, "highest_NQR_line_MHz": 29.1}, "Ru3": {"Vzz_1e21_V_per_m2": 8.17, "asymmetry": 0.0, "isotope": "101Ru", "quadrupole_coupling_size_MHz": 90.9, "highest_NQR_line_MHz": 27.3}, "Ru4": {"Vzz_1e21_V_per_m2": -0.61, "asymmetry": 0.02, "isotope": "101Ru", "quadrupole_coupling_size_MHz": 6.8, "highest_NQR_line_MHz": 2.04}, "O1": {"Vzz_1e21_V_per_m2": -5.84, "asymmetry": 0.24, "isotope": "17O", "quadrupole_coupling_size_MHz": 3.61, "highest_NQR_line_MHz": 1.07}, "O2": {"Vzz_1e21_V_per_m2": -6.24, "asymmetry": 0.12, "isotope": "17O", "quadrupole_coupling_size_MHz": 3.86, "highest_NQR_line_MHz": 1.16}, "O3": {"Vzz_1e21_V_per_m2": -5.46, "asymmetry": 0.58, "isotope": "17O", "quadrupole_coupling_size_MHz": 3.38, "highest_NQR_line_MHz": 0.958}, "O4": {"Vzz_1e21_V_per_m2": -5.41, "asymmetry": 0.62, "isotope": "17O", "quadrupole_coupling_size_MHz": 3.35, "highest_NQR_line_MHz": 0.945}}}, "structure": {"cell": {"a": 10.832, "c": 10.332}, "sites": [["K", "9b", 0.0246, 0.3963, 0.0034], ["K", "9b", 0.0652, 0.7048, 0.6667], ["Ru", "3a", 0, 0, 0.1696], ["Ru", "3a", 0, 0, 0.4084], ["Ru", "3a", 0, 0, 0.669], ["Ru", "3a", 0, 0, 0.9067], ["O", "9b", 0.0211, 0.1437, 0.0385], ["O", "9b", 0.0303, 0.1459, 0.5388], ["O", "9b", 0.1539, 0.1304, 0.2834], ["O", "9b", 0.158, 0.1215, 0.7925]], "relaxed_in": "r²SCAN", "starting_structure": "a guess, made by putting other elements into another crystal's structure, and relaxing or resizing it with learned potentials"}, "ground_state": {"method": "r²SCAN", "program": "dft", "energy_above_hull_meV_per_atom": 0, "magnetic_order": "antiferromagnetic"}, "notes_on_the_results": {"notes": ["Where the asymmetry is near 1, Vzz's sign and axis say little.", "The remaining notes are on the crystal's structure and ground state.", "Without a U, the gap in r²SCAN of a compound with moments on an open d shell can be several times too narrow.", "The ground state leaves out spin–orbit coupling, which is strong on Ru, and can change or remove the moments, and with them the order and any gap."]}, "run_times": {"this_property": ["r²SCAN single point with electric field gradients (44 atoms, 64 k-points, spin-polarised): 91 s on 16 vCPUs (AMD EPYC)."]}}